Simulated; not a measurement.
{"defect": "a vacancy of Si", "passivant": "2 H", "place": "0.3 Å into the Si from interface 1, the upper (001) face of Si under HfO₂", "stack": "HfO₂ on Si(001)", "series": ["H at one Si vacancy (at Si98, a vacancy of Si) in a stack of HfO₂ on Si(001), by the number of passivating atoms"], "model": "The clean cell has 237 atoms and is 10.9 × 10.9 Å in the plane. It repeats 17 Å of Si and 14 Å of amorphous HfO₂, with no vacuum. The cell is a periodic stack of 17 Å of Si(001), at its own r²SCAN lattice in the plane, and 14 Å of amorphous HfO₂, of about 10.0 g/cm³. The channel's two faces have 24 Si–O and 4 Si–H bonds, and 2 Si–Si between their own atoms. The film has just enough oxygen to close every shell. The learned potentials NEP89 and PET-MAD melted the film and cooled it over about 160 ps, with restraints that kept the faces' chosen bonds, the layers and a small dipole, and kept it from crystallising. It was chosen from several such quenches for a clean gap and a weak field in the channel, in r²SCAN. r²SCAN made and undid 24 defects in it, to let it settle, and relaxed its atoms and its period. A real interface has many local structures, and this is only one model.", "method": "Plane-wave PAW DFT in our DFT code, with waves that fade out about a cutoff of 510 eV and end at 561, the one k-point (¼, ¼, ¼) and 0.01 eV of Gaussian smearing. The meta-GGA r²SCAN and the screened hybrid HSE06 each relaxed all the atoms, at a fixed lattice. The learned potential PET-MAD, which knows no charge, relaxed 114 starts of the bare defect and 54 with the passivant, and proposed their forms. Rough neutral single points, and then the relaxed states' orbitals, suggested which charges could be stable with the Fermi level between about -1.6 and 2.7 eV on HSE06's scale below. No charge past ±4 was tried, nor past ±2 in a cell that differs from the clean one only by an O atom or an added H. r²SCAN relaxed the likeliest forms, and any that were built by rule, with the charge +2, +1, 0, −1, −2, −3 or −4 when bare and +2, +1, 0, −1 or −2 with the passivant. In each charge that the bare defect or the passivated one held, it also relaxed any new form among the lowest two that another learned potential found from those forms and 32 or more distortions. For the bare and the passivated defect that search had two rounds, whose starts and forms are counted together, repeats included. The second had more and other distortions, and handed up to twice as many forms to r²SCAN. In the end, in the model of the images, one Gaussian and its dipole were replaced, unless that gave a lower energy, by three Gaussian charges of either sign, at the defect's centre and 4 Å above and below it, which add up to its own and are fitted to the far atoms' potential. The forms were then ranked again. HSE06 relaxed the lowest of them, and further starts. Each charge's lowest state was then solved again with a free spin and a search for lower electronic states. A charge counts only if it stays at the defect, and its periodic images are removed by this study's own solution of Komsa and Pasquarello's model for layered dielectrics. The single points are only of the charges that HSE06 holds. So small a cell can't show a shallow level. A layer's band edges are calculated apart, in the same functional on a k-mesh, and lined up by the potential at its inner atoms. They are the bulk material's, and lack a thin layer's confinement, though a monolayer's are those of the lone sheet. A crystal's have r²SCAN's shift from spin–orbit coupling, which nothing else has, and a glass's lie in the tails of its bands. No energy has vibrations or temperature.", "known_errors": "Against 10 measured activation energies of H₂'s reaction with dangling bonds and of the H's loss, with zero-point terms, HSE06 was 0.35 eV off on average (16% of their size). That missed our marks, but beat predicting no change between like cases. The others' mean misses were: HISS 0.36 eV (17%), r²SCAN 0.39 eV (18%). At the Si and Ge of a channel, its barriers counted from H₂ in the gas were on average 0.33 eV too low (21%), and its energies to free an H atom 0.48 eV too high (18%). Some of the measured barriers count from H₂ dissolved in the oxide, which could move that first error by 0.1 eV (6%) either way. Those are all in Si, SiGe, SiC or SiO₂, and no other material's, passivant's or step's energy was checked. r²SCAN's anharmonic X–H stretches were on average 2.6% from 12 measured ones, some of them on free surfaces. That failed our check, as it did no better between like cases than predicting no change. Against 10 measured levels of dangling bonds at Si and SiC under SiO₂, HSE06 was 0.58 eV off on average (28% of the gap). That failed our check, as it did no better between like cases than predicting no change. On Si its +1/0 levels were on average 0.31 eV too low (28%), and its 0/−1 levels 0.13 eV too high (12%). On SiC those of a C adatom over a second-layer C, which may not be the measured centre, were 2.01 eV too high (62%). Against 46 measured levels of main-group defects in bulk crystals, placed in the middle of such stacks' channels, HSE06 gave a value for 43, and was 0.13 eV off on average (7% of the gap). That missed our marks, but beat predicting no change between like cases. Against 24 measured levels of transition metals placed likewise, HSE06 was 0.18 eV off on average (13% of the gap). That passed our check. Against 9 measured levels in insulators, which are less surely assigned, HSE06 gave a value for 7, and was 0.54 eV off on average (8% of the insulator's calculated gap), mostly too low. That missed our marks, but beat predicting no change between like cases. Against 36 measured valence offsets at insulators, HSE06 was 0.73 eV off on average (36% of their size), mostly too low. That missed our marks, but beat predicting no change between like cases. HSE06's isotropic hyperfine couplings were a median of 22% from 9 measured ones. That missed our marks, but beat predicting no change between like cases. This stack's HSE06 barrier for holes from Si into amorphous HfO₂, as a mean over its interfaces, is 0.20 eV (8%) under the median of 6 laboratories' measurements, which span 0.6 eV. This stack's HSE06 barrier for electrons from the valence edge of Si into amorphous HfO₂, as a mean over its interfaces, is 0.07 eV (2%) under one laboratory's measurement. A 4×4 k-mesh moved r²SCAN's formation energies of seven defects by up to 0.03 eV (about 1%) in a stack on Si that is 12 Å wide, and a Si vacancy's by 0.18 eV (about 5%) in one of 11 Å. The search for forms had one round unless the method says two, and it can miss a lower one, above all in a glass. After one round, a harder search put some charge over 0.1 eV lower in r²SCAN in 18 of 70 random defects, by 0.55 eV on average (19% of those formation energies) and up to 1.3. After two, a third round did so in 8 of 50 others, by 0.47 eV on average (23% of those formation energies) and up to 1.0. A state with fewer than two unpaired electrons had our DFT code's light search for lower electronic states, and its standard one lowered none of 180 such states. In 139 defects, VASP's r²SCAN levels on the same structures differed by 0.02 eV on average (0.8% of the first layer's HSE06 gap). In 73 cases drawn at random, a wider search from another seed found a passivated form over 0.1 eV lower in r²SCAN for 21, by up to 3.44 eV (74% of its binding energy). In 69 cases, VASP's r²SCAN binding energy on the same structures differed by 0.03 eV on average (0.5%).", "notes": ["The lone interstitial: In HSE06's charge +1 it brings the new bonds Si36–H238 and Si43–H238. In HSE06's charge −1 it brings the new bond Si55–H238.", "Bare: In HSE06 these atoms have left their sites in the clean stack, by up to 2.8 Å: in charge 0, −1 and −2, O109. The energies and levels of such a charge include that rearrangement.", "Bare: At a level outside the gap of Si, one of the two charges would in time give its carrier to those bands. It stays at the defect here, since this thin cell's gap is wider or its own atoms hold it.", "With the passivant: In HSE06 these atoms have left their sites in the clean stack, by up to 3.0 Å: in charge +2 and +1, O109 and O164; in charge 0, O109. The energies and levels of such a charge include that rearrangement.", "With the passivant: In charge 0 the atoms ended in different forms in HSE06 and r²SCAN, so part of their difference is one of structure.", "Bare: In a separate study of the same states, a cell of twice the area moved HSE06's level 0/−1 by +0.12 eV (10% of the gap) and −2/−3 by -0.13 eV (12% of the gap). So the levels aren't converged to better than that."], "conventions": "Edges, levels and orbitals count from each functional's own valence edge of Si, where that layer comes nearest to the bare defect, though a lone interstitial inside that layer counts from the edge at its own place. A built-in field makes that edge vary with depth, which moves any energy that changes the charge. A binding energy is what it takes to remove the passivant, and a reaction energy is negative where passivation gives energy off. An energy at an edge or at mid-gap has the Fermi level there in Si, and each defect in its lowest held charge. Atoms keep their numbers in the clean stack, added ones follow those, and z runs across the layers. Each near atom is at its periodic image nearest the defect, so a bond may cross the cell's edge. An IAO charge is an atom's charge in our DFT code's intrinsic atomic orbitals.", "band_edges_eV": {"HSE06": {"Si": {"valence": 0.0, "conduction": 1.13}, "amorphous HfO₂": {"valence": -2.18, "conduction": 3.38}}, "HISS": {"Si": {"valence": 0.0, "conduction": 1.41}, "amorphous HfO₂": {"valence": -2.5, "conduction": 3.86}}, "TASK": {"Si": {"valence": 0.0, "conduction": 1.0}, "amorphous HfO₂": {"valence": -1.9, "conduction": 3.41}}, "r²SCAN": {"Si": {"valence": 0.0, "conduction": 0.76}, "amorphous HfO₂": {"valence": -1.66, "conduction": 2.78}}, "G₀W₀ from HSE06, in the bulk crystal, on HSE06's scale, with no like correction to the defect's levels": {"known_error": "G₀W₀'s edges aren't shown to be better than the hybrids'.", "Si": {"valence": -0.55, "conduction": 0.86}}}, "binding_energy_eV": {"against 2 free H atoms": {"with both in charge 0": {"HSE06": 4.87, "HISS": 5.0, "r²SCAN": 4.95}, "with both in charge −1": {"HSE06": 5.73, "HISS": 5.98, "r²SCAN": 5.8}, "with both in charge −2": {"HSE06": 5.7, "HISS": 6.1, "r²SCAN": 5.8}, "at the valence edge": {"HSE06": 6.24, "HISS": 6.74, "r²SCAN": 5.62}, "at mid-gap": {"HSE06": 5.11, "HISS": 5.33, "r²SCAN": 5.1}, "at the conduction edge": {"HSE06": 5.67, "HISS": 6.04, "r²SCAN": 5.65}}, "against 2 separate atoms of interstitial H, as found at one place 7.9 Å into the Si": {"at the valence edge, where HSE06 gives that the charge +1": {"HSE06": 3.37, "r²SCAN": 3.05}, "at mid-gap, where HSE06 gives that the charge +1": {"HSE06": 3.37, "r²SCAN": 3.29}, "at the conduction edge, where HSE06 gives that the charge −1": {"HSE06": 3.78, "r²SCAN": 3.85}}}, "reaction_energy_at_mid-gap_eV": {"exchanging atoms with H₂ molecules": {"HSE06": -0.58, "HISS": -0.81, "r²SCAN": -0.43}}, "effect on the gap of Si": {"bare, it is neutral across the gap; with the passivant, it has a deep level in the gap": ["HSE06", "HISS", "r²SCAN"], "bare, it has a deep level in the gap; with the passivant, it has a deep level in the gap": ["TASK"]}, "lowest_held_charges_as_the_Fermi_level_rises_through_that_gap": {"bare": {"HSE06": ["0"], "HISS": ["0"], "TASK": ["0", "−2"], "r²SCAN": ["0"]}, "passivated": {"HSE06": ["+2", "−1", "−2"], "HISS": ["+2", "−1", "−2"], "TASK": ["+2", "0", "−2"], "r²SCAN": ["+2", "−1", "−2"]}}, "charge_transition_levels_eV": {"bare": {"0/−2": {"HSE06": 1.14, "HISS": 1.43, "TASK": 0.85, "r²SCAN": 0.83}, "−1/−2, which are never the lowest together in HSE06": {"HSE06": 0.84, "HISS": 1.2, "TASK": 0.69, "r²SCAN": 0.59}}, "passivated": {"+2/+1, which are never the lowest together in HSE06": {"HSE06": 1.07, "HISS": 1.31, "TASK": 0.98, "r²SCAN": 0.78}, "+2/−1": {"HSE06": 0.65, "HISS": 0.81, "TASK": 0.26, "r²SCAN": 0.3}, "+1/0, which are never the lowest together in HSE06": {"HSE06": 0.29, "HISS": 0.44, "TASK": -0.53, "r²SCAN": -0.1}, "0/−1, which are never the lowest together in HSE06": {"HSE06": 0.58, "HISS": 0.69, "TASK": 0.31, "r²SCAN": 0.22}, "−1/−2": {"HSE06": 0.87, "HISS": 1.08, "TASK": 0.29, "r²SCAN": 0.59}}}, "agreement_of_the_functionals": {"spread_of_the_binding_energy_at_mid-gap": "0.23 eV, or 5% of HSE06's binding energy", "all_give_the_reaction_with_the_elements_one_sign": true}, "bare_at_mid-gap_in_HSE06": [{"charge": "0", "net_spin_moment_mu_B": 0, "atoms": [{"atom": "O109", "bonds_angstrom": {"Si101": 1.657, "Si90": 1.674}, "bond_angles_degrees": [136.1], "iao_charge": -0.9, "iao_charge_in_the_clean_stack": -0.85}, {"atom": "O105", "bonds_angstrom": {"Si103": 1.626, "Hf138": 2.084}, "bond_angles_degrees": [131.4], "iao_charge": -0.88, "iao_charge_in_the_clean_stack": -0.89}, {"atom": "Si90", "bonds_angstrom": {"O109": 1.674, "Si85": 2.377, "Si82": 2.377}, "bond_angles_degrees": [103.2, 107.9, 112.3], "iao_charge": 0.56, "iao_charge_in_the_clean_stack": -0.19}, {"atom": "Si89", "bonds_angstrom": {"Si84": 2.365, "Si81": 2.38, "Si99": 2.504}, "bond_angles_degrees": [86.9, 107.7, 109.3], "iao_charge": -0.14, "iao_charge_in_the_clean_stack": -0.16}, {"atom": "Si101", "bonds_angstrom": {"O112": 1.635, "O107": 1.642, "O109": 1.657, "Si95": 2.378}, "bond_angles_degrees": [104.0, 104.6, 105.5, 106.9, 112.3, 123.6], "iao_charge": 1.41, "iao_charge_in_the_clean_stack": 1.04}, {"atom": "Hf138", "bonds_angstrom": {"O177": 2.052, "O144": 2.063, "O105": 2.084, "O200": 2.196, "O214": 2.218, "O226": 2.221, "O189": 2.32}, "iao_charge": 1.54, "iao_charge_in_the_clean_stack": 1.54}, {"atom": "Hf141", "bonds_angstrom": {"O227": 1.957, "O145": 1.981, "O189": 1.984, "O164": 2.073, "O108": 2.153}, "iao_charge": 1.54, "iao_charge_in_the_clean_stack": 1.53}], "distances_across_the_defect_angstrom": {"O109–Si90": 1.67, "Si90–Si89": 2.78, "O109–O105": 3.44, "O105–Si90": 3.67, "O105–Si89": 3.81, "O109–Si89": 4.05}, "new_bonds_angstrom": {"Si90–O109": 1.67, "Si101–O109": 1.66}, "broken_bonds_angstrom": {"Si90–Si101": 3.09, "O109–Hf138": 4.26, "O109–Hf141": 4.31}, "largest_move_of_a_host_atom_angstrom": {"within 5 Å": 2.8, "beyond": 0.19}, "included_correction_for_periodic_images_eV": 0.0}], "passivated_in_HSE06": [{"charge": "+2", "net_spin_moment_mu_B": 0, "atoms": [{"atom": "H238", "bonds_angstrom": {"O105": 0.97}, "iao_charge": 0.38}, {"atom": "H239", "bonds_angstrom": {"O164": 0.98}, "iao_charge": 0.38}, {"atom": "O109", "bonds_angstrom": {"Si101": 1.671, "Si90": 1.692}, "bond_angles_degrees": [137.5], "iao_charge": -0.88, "iao_charge_in_the_clean_stack": -0.85}, {"atom": "O105", "bonds_angstrom": {"H238": 0.97, "Si103": 1.733, "Hf138": 2.457}, "bond_angles_degrees": [113.1, 120.1, 126.7], "iao_charge": -0.8, "iao_charge_in_the_clean_stack": -0.89}, {"atom": "Si90", "bonds_angstrom": {"O109": 1.692, "Si85": 2.35, "Si82": 2.366}, "bond_angles_degrees": [103.7, 106.5, 116.6], "iao_charge": 0.5, "iao_charge_in_the_clean_stack": -0.19}, {"atom": "Si89", "bonds_angstrom": {"Si84": 2.358, "Si81": 2.379, "Si99": 2.507}, "bond_angles_degrees": [88.3, 108.5, 109.9], "iao_charge": -0.2, "iao_charge_in_the_clean_stack": -0.16}, {"atom": "Si101", "bonds_angstrom": {"O107": 1.639, "O112": 1.643, "O109": 1.671, "Si95": 2.348}, "bond_angles_degrees": [103.8, 105.2, 106.2, 107.2, 111.2, 123.1], "iao_charge": 1.4, "iao_charge_in_the_clean_stack": 1.04}, {"atom": "Hf138", "bonds_angstrom": {"O177": 2.036, "O200": 2.043, "O144": 2.064, "O214": 2.167, "O226": 2.187, "O189": 2.291, "O105": 2.457}, "iao_charge": 1.53, "iao_charge_in_the_clean_stack": 1.54}], "distances_across_the_defect_angstrom": {"O109–Si90": 1.69, "Si90–Si89": 2.86, "O109–O105": 3.43, "O105–Si90": 3.65, "O105–Si89": 3.66, "O109–Si89": 4.1}, "new_bonds_angstrom": {"Si90–O109": 1.69, "Si101–O109": 1.67, "O105–H238": 0.97, "Hf141–O150": 2.7, "O164–H239": 0.98, "Hf179–O181": 2.59}, "broken_bonds_angstrom": {"Si90–Si101": 3.13, "O109–Hf138": 4.5, "O109–Hf141": 4.45, "O164–Hf168": 4.17}, "largest_move_of_a_host_atom_angstrom": {"within 5 Å": 2.93, "beyond": 0.28}, "localised_orbitals": [{"eV": 1.36, "spin": "both", "filling": 0.0, "share_on_the_near_atoms": 0.44, "largest_shares": {"Si90": 0.13, "Si89": 0.12, "Si99": 0.1, "Si96": 0.06}}], "included_correction_for_periodic_images_eV": -0.06, "near_atoms_angstrom": {"H238": [0.71, 0.73, 0.5], "Si89": [-1.2, 0.81, -1.47], "O105": [1.39, 1.07, 1.11], "Si90": [0.77, -1.26, -1.64], "H239": [0.27, -2.29, 0.76], "O109": [1.51, -2.04, -0.33], "O164": [-0.23, -2.55, 1.55], "Si103": [2.45, 2.22, 0.37], "Si99": [-2.27, 2.7, -0.21], "Hf141": [-1.7, -1.62, 2.72], "Si84": [-0.08, 2.41, -2.78], "Si85": [2.49, -0.15, -2.8], "Hf138": [1.39, 0.38, 3.46], "O110": [-2.69, 2.41, 1.32], "Si81": [-2.87, -0.28, -2.76], "O226": [1.75, -1.76, 3.19], "Si92": [1.21, 3.69, -1.2], "O144": [-0.12, 1.76, 3.68], "Si82": [-0.33, -3.0, -2.79], "Si101": [2.89, -2.94, -0.05], "Si93": [3.83, 1.05, -1.23], "O189": [-0.51, -0.74, 4.08], "O107": [4.0, -1.87, 0.48], "O177": [3.41, 0.13, 3.34], "O112": [2.44, -3.98, 1.14], "O214": [2.2, 2.2, 4.31], "O200": [1.37, 0.01, 5.47], "Si95": [3.92, -4.25, -1.71]}}, {"charge": "+1", "net_spin_moment_mu_B": 1, "atoms": [{"atom": "H238", "bonds_angstrom": {"O105": 0.98}, "iao_charge": 0.37}, {"atom": "H239", "bonds_angstrom": {"O164": 0.984}, "iao_charge": 0.38}, {"atom": "O109", "bonds_angstrom": {"Si101": 1.648, "Si90": 1.702}, "bond_angles_degrees": [138.1], "iao_charge": -0.88, "iao_charge_in_the_clean_stack": -0.85}, {"atom": "O105", "bonds_angstrom": {"H238": 0.98, "Si103": 1.737, "Hf138": 2.41}, "bond_angles_degrees": [112.5, 120.0, 126.7], "iao_charge": -0.8, "iao_charge_in_the_clean_stack": -0.89}, {"atom": "Si90", "bonds_angstrom": {"O109": 1.702, "Si85": 2.342, "Si82": 2.343}, "bond_angles_degrees": [104.0, 107.0, 114.5], "iao_charge": 0.37, "iao_charge_in_the_clean_stack": -0.19}, {"atom": "Si89", "bonds_angstrom": {"Si84": 2.363, "Si81": 2.394, "Si99": 2.423}, "bond_angles_degrees": [89.5, 104.4, 109.8], "iao_charge": -0.3, "iao_charge_in_the_clean_stack": -0.16}, {"atom": "Si101", "bonds_angstrom": {"O107": 1.642, "O109": 1.648, "O112": 1.653, "Si95": 2.323}, "bond_angles_degrees": [103.0, 106.5, 108.0, 108.4, 110.1, 120.5], "iao_charge": 1.39, "iao_charge_in_the_clean_stack": 1.04}, {"atom": "Hf138", "bonds_angstrom": {"O177": 2.033, "O200": 2.058, "O144": 2.068, "O214": 2.174, "O226": 2.185, "O189": 2.298, "O105": 2.41}, "iao_charge": 1.54, "iao_charge_in_the_clean_stack": 1.54}], "distances_across_the_defect_angstrom": {"O109–Si90": 1.7, "Si90–Si89": 3.06, "O109–O105": 3.51, "O105–Si89": 3.57, "O105–Si90": 3.66, "O109–Si89": 4.26}, "new_bonds_angstrom": {"Si90–O109": 1.7, "Si101–O109": 1.65, "O105–H238": 0.98, "Hf141–O150": 2.81, "O164–H239": 0.98, "Hf179–O181": 2.62}, "broken_bonds_angstrom": {"Si90–Si101": 3.13, "O109–Hf138": 4.52, "O109–Hf141": 4.45, "O164–Hf168": 4.15, "O186–Hf220": 2.98}, "largest_move_of_a_host_atom_angstrom": {"within 5 Å": 3.0, "beyond": 0.27}, "hirshfeld_spins": {"Si90": 0.25, "Si89": 0.17, "Si99": 0.1, "Si82": 0.05}, "hyperfine_couplings_MHz": [{"atom": "Si90", "isotope": "Si-29", "isotropic": -412.6, "principal_values": [-478.7, -380.9, -378.3]}, {"atom": "Si89", "isotope": "Si-29", "isotropic": -329.7, "principal_values": [-354.7, -323.0, -311.4]}, {"atom": "Si99", "isotope": "Si-29", "isotropic": -121.9, "principal_values": [-147.0, -111.1, -107.5]}, {"atom": "Si82", "isotope": "Si-29", "isotropic": -44.8, "principal_values": [-52.0, -42.3, -39.9]}], "localised_orbitals": [{"eV": 0.97, "spin": "up", "filling": 1.0, "share_on_the_near_atoms": 0.47, "largest_shares": {"Si90": 0.2, "Si89": 0.15, "Si99": 0.1, "Si96": 0.05}}], "included_correction_for_periodic_images_eV": -0.21}, {"charge": "0", "net_spin_moment_mu_B": 0, "atoms": [{"atom": "H238", "bonds_angstrom": {"O109": 0.996}, "iao_charge": 0.38}, {"atom": "H239", "bonds_angstrom": {"Si89": 1.478}, "iao_charge": -0.07}, {"atom": "O109", "bonds_angstrom": {"H238": 0.996, "Si90": 1.705}, "bond_angles_degrees": [109.2], "iao_charge": -0.84, "iao_charge_in_the_clean_stack": -0.85}, {"atom": "O105", "bonds_angstrom": {"Si103": 1.642, "Hf138": 2.145}, "bond_angles_degrees": [128.3], "iao_charge": -0.89, "iao_charge_in_the_clean_stack": -0.89}, {"atom": "Si90", "bonds_angstrom": {"O109": 1.705, "Si101": 2.354, "Si82": 2.378, "Si85": 2.454}, "bond_angles_degrees": [101.2, 102.6, 103.2, 113.6, 116.5, 119.7], "iao_charge": 0.46, "iao_charge_in_the_clean_stack": -0.19}, {"atom": "Si89", "bonds_angstrom": {"H239": 1.478, "Si99": 2.33, "Si84": 2.332, "Si81": 2.347}, "bond_angles_degrees": [97.2, 105.3, 106.8, 108.2, 114.2, 124.0], "iao_charge": 0.01, "iao_charge_in_the_clean_stack": -0.16}, {"atom": "Hf138", "bonds_angstrom": {"O177": 2.046, "O144": 2.064, "O105": 2.145, "O200": 2.148, "O214": 2.207, "O226": 2.217, "O189": 2.294}, "iao_charge": 1.53, "iao_charge_in_the_clean_stack": 1.54}, {"atom": "Hf141", "bonds_angstrom": {"O227": 1.967, "O189": 1.999, "O145": 2.024, "O164": 2.073, "O108": 2.152}, "iao_charge": 1.57, "iao_charge_in_the_clean_stack": 1.53}], "distances_across_the_defect_angstrom": {"O109–Si90": 1.7, "O109–O105": 2.67, "O109–Si89": 3.55, "O105–Si90": 3.67, "Si90–Si89": 4.12, "O105–Si89": 4.14}, "new_bonds_angstrom": {"Si89–H239": 1.48, "Si90–O109": 1.7, "O109–H238": 1.0}, "broken_bonds_angstrom": {"O109–Hf138": 3.64, "O109–Hf141": 3.06}, "largest_move_of_a_host_atom_angstrom": {"within 5 Å": 1.46, "beyond": 0.19}, "included_correction_for_periodic_images_eV": 0.0}, {"charge": "−1", "net_spin_moment_mu_B": 1, "atoms": [{"atom": "H238", "bonds_angstrom": {"O109": 0.962}, "iao_charge": 0.39}, {"atom": "H239", "bonds_angstrom": {"Si89": 1.494}, "iao_charge": -0.11}, {"atom": "O109", "bonds_angstrom": {"H238": 0.962, "Hf141": 2.007, "Hf138": 2.292}, "bond_angles_degrees": [101.0, 109.4, 142.0], "iao_charge": -0.75, "iao_charge_in_the_clean_stack": -0.85}, {"atom": "O105", "bonds_angstrom": {"Si103": 1.605, "Hf138": 2.111}, "bond_angles_degrees": [138.5], "iao_charge": -0.9, "iao_charge_in_the_clean_stack": -0.89}, {"atom": "Si90", "bonds_angstrom": {"Si82": 2.341, "Si101": 2.361, "Si85": 2.362}, "bond_angles_degrees": [105.5, 111.6, 116.1], "iao_charge": -0.14, "iao_charge_in_the_clean_stack": -0.19}, {"atom": "Si89", "bonds_angstrom": {"H239": 1.494, "Si84": 2.336, "Si81": 2.353, "Si99": 2.354}, "bond_angles_degrees": [97.5, 104.6, 105.2, 111.8, 114.9, 121.9], "iao_charge": 0.04, "iao_charge_in_the_clean_stack": -0.16}], "distances_across_the_defect_angstrom": {"O109–O105": 2.52, "O109–Si90": 3.51, "O109–Si89": 3.88, "O105–Si90": 3.9, "Si90–Si89": 4.05, "O105–Si89": 4.09}, "new_bonds_angstrom": {"Si89–H239": 1.49, "O109–H238": 0.96}, "largest_move_of_a_host_atom_angstrom": {"within 5 Å": 0.54, "beyond": 0.16}, "hirshfeld_spins": {"Si90": 0.51}, "hyperfine_couplings_MHz": [{"atom": "Si90", "isotope": "Si-29", "isotropic": -229.1, "principal_values": [-364.2, -162.3, -160.8]}, {"atom": "Si76", "isotope": "Si-29", "isotropic": -26.6, "principal_values": [-36.7, -22.0, -21.3]}, {"atom": "Si95", "isotope": "Si-29", "isotropic": -19.0, "principal_values": [-32.0, -13.5, -11.5]}, {"atom": "Si101", "isotope": "Si-29", "isotropic": 17.4, "principal_values": [6.5, 22.1, 23.8]}], "localised_orbitals": [{"eV": 0.15, "spin": "up", "filling": 1.0, "share_on_the_near_atoms": 0.45, "largest_shares": {"Si90": 0.26, "Si95": 0.07, "Si101": 0.05, "Si104": 0.04}}, {"eV": 1.42, "spin": "down", "filling": 0.0, "share_on_the_near_atoms": 0.5, "largest_shares": {"Si90": 0.3, "Si101": 0.05}}], "included_correction_for_periodic_images_eV": 0.02}, {"charge": "−2", "net_spin_moment_mu_B": 0, "atoms": [{"atom": "H238", "bonds_angstrom": {"Si90": 1.473}, "iao_charge": -0.03}, {"atom": "H239", "bonds_angstrom": {"Si89": 1.479}, "iao_charge": -0.04}, {"atom": "O109", "bonds_angstrom": {"Hf141": 1.892, "Hf138": 2.06}, "bond_angles_degrees": [115.5], "iao_charge": -0.75, "iao_charge_in_the_clean_stack": -0.85}, {"atom": "O105", "bonds_angstrom": {"Si103": 1.593, "Hf138": 2.057}, "bond_angles_degrees": [142.3], "iao_charge": -0.87, "iao_charge_in_the_clean_stack": -0.89}, {"atom": "Si90", "bonds_angstrom": {"H238": 1.473, "Si82": 2.351, "Si101": 2.352, "Si85": 2.375}, "bond_angles_degrees": [104.9, 107.6, 108.3, 109.6, 111.2, 115.0], "iao_charge": 0.0, "iao_charge_in_the_clean_stack": -0.19}, {"atom": "Si89", "bonds_angstrom": {"H239": 1.479, "Si99": 2.333, "Si84": 2.342, "Si81": 2.358}, "bond_angles_degrees": [98.1, 103.5, 108.7, 110.2, 113.0, 122.3], "iao_charge": 0.02, "iao_charge_in_the_clean_stack": -0.16}, {"atom": "O158", "bonds_angstrom": {"Hf169": 2.019, "Hf147": 2.167, "Hf143": 2.281}, "bond_angles_degrees": [102.9, 126.4, 130.7], "iao_charge": -0.83, "iao_charge_in_the_clean_stack": -0.84}, {"atom": "Hf215", "bonds_angstrom": {"O233": 1.924, "O151": 1.985, "O221": 1.988, "O161": 2.148, "O128": 2.267}, "iao_charge": 1.61, "iao_charge_in_the_clean_stack": 1.61}], "distances_across_the_defect_angstrom": {"O109–O105": 2.64, "O109–Si90": 3.52, "O105–Si90": 3.87, "O109–Si89": 3.96, "O105–Si89": 4.03, "Si90–Si89": 4.06}, "new_bonds_angstrom": {"Si89–H239": 1.48, "Si90–H238": 1.47, "Hf148–O226": 2.65}, "broken_bonds_angstrom": {"O158–Hf215": 3.04}, "largest_move_of_a_host_atom_angstrom": {"within 5 Å": 0.5, "beyond": 0.36}, "included_correction_for_periodic_images_eV": 0.08}], "hydrogen's_vibrations_in_r²SCAN": {"charge": "+2", "stretches_with_only_that_bond's_atoms_moving_per_cm": [{"bond": "O164–H239", "length_angstrom": 0.983, "with_H": {"harmonic": 3327, "anharmonic_fundamental": 3009}, "with_D": {"harmonic": 2422, "anharmonic_fundamental": 2255}}], "harmonic_modes_of_its_H_with_all_other_atoms_held_per_cm": [348, 623, 972, 1028, 3234, 3428], "their_zero_point_energy_eV": {"H": 0.597, "D": 0.422}}, "higher_forms_with_the_passivant": {"charge +2": {"r²SCAN": [{"eV_higher": 0.05, "net_spin_moment_mu_B": 0, "new_bonds_angstrom": {"Si90–O109": 1.71, "Si101–O109": 1.69, "O105–H238": 0.97, "Hf141–O150": 2.74, "O164–H239": 0.98, "Hf179–O181": 2.59}, "broken_bonds_angstrom": {"Si90–Si101": 3.15, "O109–Hf138": 4.39, "O109–Hf141": 4.42, "O164–Hf168": 4.15, "O186–Hf220": 2.94}}, {"eV_higher": 0.3, "net_spin_moment_mu_B": 0, "new_bonds_angstrom": {"Si90–O109": 1.71, "Si101–O109": 1.68, "Hf141–O150": 2.68, "O164–H239": 0.98, "Hf179–O181": 2.56, "O226–H238": 0.97}, "broken_bonds_angstrom": {"Si90–Si101": 3.15, "O109–Hf138": 4.5, "O109–Hf141": 4.42, "O132–Hf154": 2.91, "O164–Hf168": 4.08, "O186–Hf220": 2.99}}, {"eV_higher": 1.14, "net_spin_moment_mu_B": 0, "new_bonds_angstrom": {"Si90–O109": 1.67, "Si101–O109": 1.66, "O105–H238": 0.97, "O110–H239": 0.99, "Hf179–O181": 2.6}, "broken_bonds_angstrom": {"Si90–Si101": 3.06, "O109–Hf138": 4.35, "O109–Hf141": 4.35, "Hf185–O227": 2.86}}, {"eV_higher": 1.4, "net_spin_moment_mu_B": 0, "new_bonds_angstrom": {"Si90–O109": 1.69, "Si101–O109": 1.67, "O110–H238": 0.98, "Hf179–O181": 2.56, "O226–H239": 0.97}, "broken_bonds_angstrom": {"Si90–Si101": 3.1, "O109–Hf138": 4.39, "O109–Hf141": 4.34}}]}, "charge 0": {"HSE06": [{"eV_higher": 0.17, "net_spin_moment_mu_B": 0, "new_bonds_angstrom": {"Si89–H239": 1.51, "O109–H238": 0.96}}], "r²SCAN": [{"eV_higher": 0.04, "net_spin_moment_mu_B": 0, "new_bonds_angstrom": {"Si89–H239": 1.48, "Si90–O109": 1.72, "O109–H238": 1.0}, "broken_bonds_angstrom": {"O109–Hf138": 3.61, "O109–Hf141": 2.98}}, {"eV_higher": 0.11, "net_spin_moment_mu_B": 0, "new_bonds_angstrom": {"Si90–H239": 1.51, "O109–H238": 0.97}}, {"eV_higher": 0.19, "net_spin_moment_mu_B": 0, "new_bonds_angstrom": {"O105–H239": 0.97, "O109–H238": 0.98}}, {"eV_higher": 0.36, "net_spin_moment_mu_B": 0, "new_bonds_angstrom": {"Si89–H239": 1.51, "O105–H238": 0.99}}, {"eV_higher": 0.46, "net_spin_moment_mu_B": 0, "new_bonds_angstrom": {"Si90–H239": 1.51, "O105–H238": 0.99}}, {"eV_higher": 1.13, "net_spin_moment_mu_B": 0, "new_bonds_angstrom": {"Si90–O109": 1.71, "O105–H238": 0.98, "O226–H239": 0.98}, "broken_bonds_angstrom": {"O109–Hf138": 3.67}}, {"eV_higher": 1.24, "net_spin_moment_mu_B": 0, "new_bonds_angstrom": {"Si84–H239": 1.71, "Si89–H239": 1.62, "O109–H238": 0.97}}]}, "charge −1": {"r²SCAN": [{"eV_higher": 0.05, "net_spin_moment_mu_B": 1, "new_bonds_angstrom": {"Si90–H239": 1.49, "O109–H238": 0.97}}, {"eV_higher": 0.32, "net_spin_moment_mu_B": 1, "new_bonds_angstrom": {"Si89–H239": 1.5, "O105–H238": 0.98}}, {"eV_higher": 0.37, "net_spin_moment_mu_B": 1, "new_bonds_angstrom": {"Si90–H239": 1.49, "O105–H238": 0.98}}, {"eV_higher": 0.59, "net_spin_moment_mu_B": 1, "new_bonds_angstrom": {"O105–H239": 0.97, "O109–H238": 0.99}}, {"eV_higher": 0.76, "net_spin_moment_mu_B": 1, "new_bonds_angstrom": {"O105–H238": 0.98, "O144–H239": 0.97}}]}, "charge −2": {"r²SCAN": [{"eV_higher": 0.23, "net_spin_moment_mu_B": 0, "new_bonds_angstrom": {"Si89–H239": 1.47, "O109–H238": 1.0}}, {"eV_higher": 0.61, "net_spin_moment_mu_B": 0, "new_bonds_angstrom": {"Si90–H239": 1.48, "O105–H238": 0.98, "Hf148–O226": 2.72}}, {"eV_higher": 0.67, "net_spin_moment_mu_B": 0, "new_bonds_angstrom": {"Si89–H239": 1.48, "O105–H238": 0.98, "Hf148–O226": 2.69}}, {"eV_higher": 1.14, "net_spin_moment_mu_B": 0, "new_bonds_angstrom": {"O105–H239": 0.98, "O109–H238": 1.02}}]}}, "run_times": ["r²SCAN relaxation in our DFT code, 67 runs (236 to 238 atoms): 115 to 1,205 s each on 16 vCPUs (AMD EPYC, AMD EPYC 9755, Intel Xeon, Intel Xeon Platinum 8259CL).", "search of the defect's forms with the learned potential PET-MAD, 6 runs (236 to 238 atoms): 250 to 693 s each on 16 vCPUs (AMD EPYC, Intel Xeon).", "r²SCAN single point with a search for lower states in our DFT code, 8 runs (236 to 238 atoms): 243 to 1,078 s each on 16 vCPUs (AMD EPYC, Intel Xeon).", "r²SCAN rough single points on the proposed forms in our DFT code, 20 runs (236 to 238 atoms): 33 to 227 s each on 16 vCPUs (AMD EPYC, AMD EPYC 9755, Intel Xeon, Intel Xeon 6975P-C).", "relaxations with a learned potential, and not DFT, 21 runs (236 to 238 atoms): 5 to 14 s each on one shared H100.", "HSE06 relaxation in our DFT code, 6 runs (236 to 237 atoms): 712 to 1,678 s each on 16 vCPUs (AMD EPYC, Intel Xeon).", "HSE06 single point with a search for lower states in our DFT code (237 atoms): 1,194 s on 32 vCPUs (AMD EPYC).", "HSE06 relaxation in our DFT code, 3 runs (236 atoms): 2,100 to 2,458 s each on 32 vCPUs (AMD EPYC 9755, Intel Xeon).", "HSE06 single point with a search for lower states in our DFT code, 9 runs (236 to 238 atoms): 54 to 64 s each on one H100.", "r²SCAN relaxation in our DFT code, 47 runs (237 to 238 atoms): 14 to 30 s each on one H100.", "r²SCAN single point with a search for lower states in our DFT code, 5 runs (238 atoms): 16 to 25 s each on one H100.", "HSE06 relaxation in our DFT code, 6 runs (238 atoms): 22 to 50 s each on one H100.", "HISS single point with a search for lower states in our DFT code, 9 runs (236 to 238 atoms): 68 to 90 s each on one H100.", "HISS single point with a search for lower states in our DFT code (237 atoms): 1,365 s on 32 vCPUs (AMD EPYC).", "TASK single point with a search for lower states in our DFT code, 9 runs (236 to 238 atoms): 16 to 32 s each on one H100.", "TASK single point with a search for lower states in our DFT code (237 atoms): 240 s on 16 vCPUs (AMD EPYC).", "r²SCAN displacements of hydrogen in our DFT code (238 atoms): 1,195 s on 16 vCPUs (Intel Xeon 6975P-C).", "HSE06 relaxation in our DFT code, 6 runs (238 atoms): 20 to 39 s each on one H200.", "HSE06 single point with a search for lower states in our DFT code, 3 runs (238 atoms): 57 to 67 s each on one H200."]}